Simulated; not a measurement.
{"formula": "Ca(OH)2", "space_group": "P-3m1", "property": "the electronic and static permittivities, Born charges and optical vibrations at Γ", "method": {"name": "the dielectric response, starting from the crystal as relaxed in HSE06+D3", "program": "our DFT code", "run_in": "HSE06+D3", "as_run": ["Our DFT code calculated the response to a field and the vibrations at Γ by perturbation theory in HSE06+D3, for the relaxed crystal."], "by_quantity": ["birefringence: HSE06+D3, of the electrons alone, at long wavelengths; in size", "refractive index: HSE06+D3, of the electrons alone, at long wavelengths"], "in_general": "Perturbation theory gives the electronic permittivity and, except in most magnets, the Born charges. Where it can't take the ground state's functional, another stands in. Harmonic vibrations give the ions' part. Against measurements, r²SCAN's electronic permittivity was typically 5% off (HSE06's 2%), at worst 31% high or 66% low, and the top frequency 3%. Across 120 crystals, r²SCAN's static permittivity was typically 4% off below 20, and 21% above. Our DFT code gives the electrons' response and force constants. A repeat uses VASP. Our own scripts take slopes where runs give only forces or Berry phases, impose symmetry and sum rules, find the modes, and apply Gonze and Lee's formulas."}, "notes": ["Our DFT code calculated the response to a field and the vibrations at Γ by perturbation theory in HSE06+D3, for the relaxed crystal."], "values": {"electronic_permittivity": 2.49, "static_permittivity": 8.6, "refractive_index": 1.577, "birefringence": 0.043, "lowest_optical_vibration_at_Γ_in_cm⁻¹": 262, "highest_vibration_at_Γ_without_the_longitudinal_shift_in_cm⁻¹": 3873, "highest_vibration_at_Γ_with_the_longitudinal_shift_in_cm⁻¹": 3887}, "structure": {"cell": {"a": 3.558, "c": 4.749}, "sites": [["Ca", "1a", 0, 0, 0], ["O", "2d", "1/3", "2/3", 0.24], ["H", "2d", "1/3", "2/3", 0.4418]], "relaxed_in": "HSE06+D3", "starting_structure": "a measured one from the Crystallography Open Database"}, "notes_on_the_results": {"notes": ["Electronic permittivity ε∞, with the ions held: 2.53 in the plane of a and b and 2.40 along c, with a mean of 2.49. Well below the gap and above the vibrations, the mean gives a refractive index of 1.577, and the birefringence is 0.043, with the lower index for a field along c.", "Born charges in e, as means over directions: Ca +2.26, O −1.50, H +0.37.", "Static permittivity, with the ions free and the cell held: 10.8 in the plane of a and b and 4.17 along c, with a mean of 8.58. Of the 6.10 that the ions add to the mean, 4.77 comes from the vibration at 288 cm⁻¹ (kinetic energy 56% O and 37% Ca), 0.74 from that at 352 cm⁻¹ (91% H) and 0.58 from that at 355 cm⁻¹ (51% O and 46% Ca). The polar vibrations' mean frequency, weighted by what each adds and taken over inverse squares, is 299 cm⁻¹.", "Optical vibrations at Γ, without the longitudinal shift, in cm⁻¹: 262 (×2), 288* (×2), 352* (×2), 355*, 385, 725 (×2), 3851, 3873*. Those marked * are infrared-active. The lowest one's kinetic energy is 99% O, and the highest one's 94% H. With the field that a long polar wave brings, the highest frequency in any direction is 3887 cm⁻¹."]}, "run_times": {"this_calculation": ["Our DFT code, HSE06+D3 DFPT Γ-point phonons with their ground state (5 atoms, 240 k-points): 2.1 min on 16 vCPUs (AMD EPYC).", "Our DFT code, HSE06 single point (5 atoms, 48 k-points): 2 s on 16 vCPUs (AMD EPYC).", "Our DFT code, HSE06 DFPT permittivity and Born charges with their ground state (5 atoms, 48 k-points, 4×4×4 k-mesh for the field's response in a reduced basis, 48-point k-mesh for the exact exchange in that response): 1.9 min on 16 vCPUs (Intel Xeon).", "Together these used 64 vCPU-minutes."]}}